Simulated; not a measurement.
{"formula": "Pt3Sb", "space_group": "I4/mmm", "property": "surface energy and work function", "of": {"face": "(1 1 2)", "termination": "half a plane of Pt, with Pt at 0.60 Å beneath it as cut"}, "method": {"name": "r²SCAN on a slab", "program": "dft", "known_error": "In our r²SCAN tests, work functions were 0.2 eV too low on average and up to 0.7 (37 faces of 16 crystals), and five elements' mean surface energies within 21% of measurement; compounds' are untested."}, "notes": ["The surface stress is rough: in our test on one face of a metal, it went from 0.8 to 1.9 N/m with the mesh and the thickness.", "The cut leaves half of one plane on each side, and a face that ends in a whole plane can have very different values.", "The cut breaks 27.7 Pt–Pt (2.78 to 3.07 Å) and 23.7 Pt–Sb (2.79 to 3.06 Å) bonds per nm², for the two new faces together.", "The slab is bare and stoichiometric. A learned potential (PET-OMat) chose its cut and starting positions, from which r²SCAN relaxed it, with its middle held. A reconstruction may have been missed, and no other thickness was tried.", "The values leave out spin–orbit coupling."], "caution": "Some of these results are doubtful; see the notes after them.", "structure": {"cell": {"a": 3.951, "c": 17.229}, "sites": [["Pt", "4c", 0, 0.5, 0], ["Pt", "4d", 0, 0.5, 0.25], ["Pt", "4e", 0, 0, 0.1135], ["Sb", "4e", 0, 0, 0.3641]], "relaxed_in": "r²SCAN", "starting_structure": "a calculated one from the Materials Project", "slab": {"atoms": 32, "thickness_A": 10.6, "surface_cell": {"a": 5.59, "b": 9.06, "gamma": 90.0}}}, "values": {"surface_energy_J_per_m2": 1.13, "work_function_eV": 4.91, "tensile_surface_stress_averaged_over_directions_N_per_m": 4.6, "outer_atoms_move_out_from_slab_middle_A": {"Pt": -1.84}}, "ground_state": {"method": "r²SCAN", "program": "dft", "energy_above_hull_meV_per_atom": 79, "magnetic_order": "none"}, "notes_on_the_results": {"notes": ["Relaxing forms new Pt–Pt bonds of 2.71 Å in place of severed ones.", "It moves Sb atoms by up to 2.6 Å, so the values are of a face that has rearranged, and may no longer end as it was cut.", "Relaxed in a learned potential, the crystal itself gains a little by distorting, which may have lowered this surface energy by up to 0.06 J/m².", "Another cut of this face gives 1.15 J/m², as the mean of its two sides.", "The remaining notes are on the crystal's structure and ground state.", "Spin–orbit coupling takes the ground state's density of states at the Fermi level from 0.13 to 0.18 per eV per atom."]}, "run_times": {"this_property": ["The learned potential PET-OMat, first guess at the structure, which DFT may not use (8 atoms): 9 s on 4 vCPUs (Intel Xeon).", "The learned potential PET-OMat, screening and relaxations of candidate slabs, 4 runs (at most 112 atoms): from 38 s (1 face) to 6.0 min (14 faces) on 16 vCPUs, summing to 9.7 min.", "r²SCAN relaxation in a fixed cell, 4 runs (cell with vacuum): from 40 s (32 atoms, 49 k-points, 4 steps) to 2.9 min (48 atoms, 20 k-points, 8 steps) on 16 vCPUs (AMD EPYC), summing to 6.5 min.", "r²SCAN single point, 5 runs: from 47 s (32 atoms, 100 k-points, cell with vacuum) to 2.9 min (48 atoms, 42 k-points, cell with vacuum) on 16 vCPUs, summing to 7.3 min.", "r²SCAN single point (8 atoms, 1,428 k-points): 1.9 min on 4 vCPUs (AMD EPYC).", "r²SCAN single point (8 atoms, 1,500 k-points): 1.8 min on 4 vCPUs (AMD EPYC).", "r²SCAN single point, 2 runs: 33 s (16 atoms, 800 k-points) and 52 s (32 atoms, 60 k-points, cell with vacuum) on 16 vCPUs (AMD EPYC).", "r²SCAN relaxation in a fixed cell (32 atoms, 28 k-points, cell with vacuum, 7 steps): 61 s on 16 vCPUs (AMD EPYC).", "Together these used 7.2 vCPU-hours.", "These runs were for 5 cuts of its faces together."]}}